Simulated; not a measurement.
{"formula": "EuPb3", "space_group": "Pm-3m", "property": "altermagnetism and spin splitting", "method": {"name": "r²SCAN", "program": "dft", "known_error": "Its classing of a given order agreed with a second analysis for all 137 antiferromagnets in our tests, so it is as sure as the calculated order and structure."}, "notes": ["The values leave out spin–orbit coupling.", "The remaining notes are on the crystal's structure and ground state.", "r²SCAN puts Eu's filled 4f levels too high, which narrows the gap of a compound of divalent Eu or closes it, and its volume can be 5% too small.", "r²SCAN can choose the wrong magnetic order in a metal."], "caution": "The crystal's structure or ground state is in some doubt; see the notes after the results.", "structure": {"cell": {"a": 4.932}, "sites": [["Eu", "1a", 0, 0, 0], ["Pb", "3c", 0, 0.5, 0.5]], "relaxed_in": "r²SCAN", "starting_structure": "a measured one from the Crystallography Open Database"}, "values": {"is_altermagnet": false, "largest_spin_moment_within_a_sphere_μB": 6.91}, "ground_state": {"method": "r²SCAN", "program": "dft", "energy_above_hull_meV_per_atom": 0, "magnetic_order": "antiferromagnetic"}, "notes_on_the_results": {"notes": ["In the calculated order, spins are opposed in 1/3 of the Eu–Eu pairs at 4.93 Å and in 2/3 at 6.97 Å. The real crystal's pattern can be another.", "It isn't an altermagnet, since a translation takes one spin's atoms to the other's, which makes the two spins' bands the same at every k-point. None of the orders that were searched is one.", "The remaining notes are on the crystal's structure and ground state.", "Learned potentials relaxed some other structures of this formula and put them higher, and DFT didn't calculate them, so one may still be lower.", "Spin–orbit coupling takes the ground state's density of states at the Fermi level from 0.27 to 0.40 per eV per atom."]}}